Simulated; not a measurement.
{"formula": "C8H10O8P2U", "space_group": "P2_1/c", "property": "spin–orbit splittings at the band edges", "method": {"name": "r²SCAN with spin–orbit coupling", "program": "dft", "known_error": "In our tests on 11 semiconductors with no atom heavier than tellurium, r²SCAN's split-off energies were typically 5% under the measured ones (in Carrier and Wei, arXiv:cond-mat/0403409), while its gaps are usually too narrow, and its spin splittings have had only one test against measurement (Sakano et al., arXiv:1205.3005)."}, "notes": ["The bands, and so the gap, were made self-consistent with spin–orbit coupling, with no atom moved.", "The crystal has an inversion, which with time reversal keeps every level twofold, so no band's spins are split.", "Coordinates of k are in the reciprocal axes of the conventional cell.", "The remaining notes are on the crystal's structure and ground state.", "The gap in r²SCAN+rVV10 is typically 20 to 30% too narrow, by our tests.", "With spin–orbit coupling a gap in r²SCAN+rVV10 is usually too narrow, so it needn't be nearer the real one than the gap without."], "caution": "The crystal's structure or ground state is in some doubt; see the notes after the results.", "structure": {"cell": {"a": 10.985, "b": 6.29, "c": 8.98, "beta": 95.02}, "sites": [["U", "2a", 0, 0, 0], ["H", "4e", 0.1569, 0.0524, 0.475], ["H", "4e", 0.3127, 0.1547, 0.8698], ["H", "4e", 0.3453, 0.6615, 0.1669], ["H", "4e", 0.4045, 0.6032, 0.7504], ["H", "4e", 0.4342, 0.1373, 0.5605], ["C", "4e", 0.358, 0.7481, 0.2727], ["C", "4e", 0.3947, 0.0859, 0.9265], ["C", "4e", 0.4301, 0.62, 0.391], ["C", "4e", 0.4638, 0.2037, 0.0341], ["P", "4e", 0.2065, 0.6821, 0.8132], ["O", "4e", 0.0488, 0.23, 0.4746], ["O", "4e", 0.1336, 0.6165, 0.3375], ["O", "4e", 0.1495, 0.5411, 0.6883], ["O", "4e", 0.2247, 0.5489, 0.962]], "relaxed_in": "r²SCAN+rVV10", "starting_structure": "a measured one from the Crystallography Open Database"}, "values": {"r²SCAN_gap_without_the_coupling_eV": 1.68, "r²SCAN_gap_with_the_coupling_eV": 1.58, "valence_top_at": "zone-boundary point k = (0.5, 0, 0)", "conduction_bottom_at": "Γ", "valence_spin_splitting_meV": 0, "valence_spin_splitting_coefficient_α_eV_Å": 0, "conduction_spin_splitting_meV": 0, "conduction_spin_splitting_coefficient_α_eV_Å": 0}, "ground_state": {"method": "r²SCAN+rVV10", "program": "dft", "energy_above_hull_meV_per_atom": 112, "magnetic_order": "none"}, "notes_on_the_results": {"notes": ["Without the coupling, neither edge is a threefold level that lies clear of the other bands, so no split-off energy is given.", "The remaining notes are on the crystal's structure and ground state.", "Its volume ends 5% smaller than in the measured structure from which it began."]}, "run_times": {"this_property": ["r²SCAN single point, 2 runs (58 atoms): 13 s (18 k-points) and 35 s (72 k-points) on 16 vCPUs (AMD EPYC).", "r²SCAN single point with band energies, 2 runs (58 atoms, 18 k-points): 23 s (bands at 21 k-points) and 45 s (bands at 67 k-points) on 16 vCPUs (AMD EPYC).", "r²SCAN+SOC single point with band energies (58 atoms, 18 k-points, with a search for the band edges over many further k-points): 26 min on 16 vCPUs (AMD EPYC).", "Together these used 7.5 vCPU-hours."]}}